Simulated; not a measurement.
{"material": "amorphous Ge₄₂S₃₈Te₂₀", "nominal_atomic_percent": {"Ge": 42.0, "S": 38.0, "Te": 20.0}, "how_its_cells_were_made": "A learned potential (a NEP) cooled 6 melts of about 100 atoms (starting temperature 1200 K) at 0.7 K/ps, under 0.3 GPa, and another, PET-MAD, annealed them. VASP, in r²SCAN+rVV10 without spin, then relaxed each glass's atoms and volume at 0 K. The melts were cooled under a load, which was chosen to bring six trial glasses near their measured densities. So fast a quench leaves more disorder than a real glass has, and the composition may really crystallise or unmix.", "cells": 6, "density": {"method": "The volume that VASP's r²SCAN+rVV10 gave after the learned potential's quench.", "known_error": "It was about 4% under the measured density in 32 chalcogenide glasses and films.", "g_per_cm3": 4.03}, "thermal_conductivity": {"method": "Calculated by the harmonic theory of Allen and Feldman, in r²SCAN+rVV10 without spin, by our plane-wave PAW DFT code. That relaxed each cell's atoms again at its volume, to 0.003 eV/Å, and found its force constants by perturbation theory, at 300 eV and Γ. They were interpolated to 4×4×4 wavevectors, with the long-ranged forces of the Born charges. A mode's diffusivity sums its couplings to the others by the heat flux, and we gave that sum's delta function a Gaussian's standard deviation of 0.47 to 0.49 meV, which is four spacings of the lower half of the modes. The modes have Bose–Einstein statistics, and the structure is frozen at every temperature. Anharmonicity, the long free paths of sound waves, any electrons' heat and a film's interfaces are left out.", "known_error": "It usually reads low, and it failed its check on changes. For about 35 chalcogenide glasses and films at room temperature, it gave a median of about 0.75 of the measured value, and 0.6 to 1.15 for eight in ten. Most bulk selenides read about 0.7, as did Ge₂Sb₂Te₅, the best-measured film, while one laboratory's films and two Te-rich glasses mostly read high. It followed the changes among bulk Ge–Ga–Se glasses, but among like tellurides it did worse than assuming none. Other temperatures are unchecked, and many such glasses soften or crystallise below 600 K.", "numerical_tests": "In tests on about ten chalcogenide cells, another k-point moved the value at 300 K by up to 4%, and the recommended 500 eV by about 1% at most. Leaving out the Born charges' forces lowered it by 2 to 6%. VASP's force constants, with our own sum, gave 7% more in one cell. Twice the atoms moved GeSe₂'s by −1 ± 3%.", "at_300_k_w_per_m_k": 0.177, "its_standard_error_over_the_cells": 0.006, "by_cell_at_300_k_w_per_m_k": {"1": 0.154, "2": 0.166, "3": 0.188, "4": 0.184, "5": 0.186, "6": 0.182}, "thermal_diffusivity_at_300_k_mm2_per_s": 0.13, "by_temperature_w_per_m_k": {"100 K": 0.153, "150 K": 0.166, "200 K": 0.172, "250 K": 0.175, "300 K": 0.177, "400 K": 0.179, "500 K": 0.18, "600 K": 0.18}}, "minimum_thermal_conductivity": {"method": "Cahill and Pohl's formula, for comparison, with the speeds of sound from Voigt's averages of VASP's r²SCAN+rVV10 elastic constants. For those a learned potential proposed how the ions follow a strain.", "known_error": "It reads high. For about 35 chalcogenides, the value at 300 K was a median 1.3 times the measured one, and 1.1 to 2.1 for eight in ten. Such cells' Young's moduli average about 14% under the measured ones, so the speeds are probably a little low.", "longitudinal_and_transverse_speeds_km_per_s": [2.69, 1.47], "at_300_k_w_per_m_k": 0.33, "at_high_temperature_w_per_m_k": 0.34}, "thermodynamics": {"method": "Our harmonic sums over the same r²SCAN+rVV10 modes of our DFT code, at constant volume.", "known_error": "They weren't checked against measurements. They leave out anharmonicity, expansion, the glass transition and the configurational entropy.", "heat_capacity_j_per_g_k": {"100 K": 0.228, "150 K": 0.281, "200 K": 0.31, "250 K": 0.327, "300 K": 0.338, "400 K": 0.349, "500 K": 0.355, "600 K": 0.358}, "vibrational_entropy_at_300_k_j_per_k_and_mole_of_atoms": 36.9, "zero_point_energy_mev_per_atom": 32.6}, "vibrations": {"method": "Our sums over the same harmonic r²SCAN+rVV10 modes and Allen–Feldman diffusivities of our DFT code, with the cells pooled. A participation ratio is 1 where all atoms share a mode's energy equally.", "known_error": "They weren't checked against measurements. In four cells of various glasses, VASP's wavenumbers agreed within about 5 cm⁻¹ (root mean square). So small a cell describes the lowest band poorly, and overstates a localised mode's participation ratio.", "columns": ["per cent of the modes", "their mean diffusivity in mm²/s", "per cent of the conductivity at 300 K", "their mean participation ratio at Γ", "per cent of the infrared intensity at Γ, by the Born charges of every cell"], "by_wavenumber_per_cm": {"0 to 50": [11.9, 0.369, 36.5, 0.34, 1.8], "50 to 100": [21.9, 0.193, 35.1, 0.42, 4.8], "100 to 150": [18.1, 0.106, 15.5, 0.35, 10.4], "150 to 200": [13.2, 0.059, 6.1, 0.23, 9.6], "200 to 250": [8.4, 0.029, 1.9, 0.1, 8.6], "250 to 300": [5.4, 0.022, 0.9, 0.06, 13.5], "300 to 350": [7.9, 0.028, 1.5, 0.08, 20.8], "350 to 400": [10.0, 0.036, 2.3, 0.11, 24.9], "400 to 450": [3.1, 0.019, 0.4, 0.08, 5.5]}}, "dielectric_response": {"method": "Perturbation theory in r²SCAN+rVV10 by our DFT code, on one shifted k-point, with the ions' part from the harmonic modes at Γ. One soft mode can dominate that part in a cell, so these are medians over every cell.", "known_error": "These weren't checked against measurements, and defect levels in a quenched cell's gap can inflate them. In 99 chalcogenide cells the electronic constant was a median 6% above that of a method in VASP, and the static one 9%. In every cell, the program warned that the k-points may be too few for this response.", "electronic_dielectric_constant": 9.29, "static_dielectric_constant": 18.0, "mean_born_charges_e": {"Ge": 2.27, "S": -1.86, "Te": -1.17}}, "run_times": ["r²SCAN+rVV10 relaxation, perturbation theory with a field and Allen–Feldman sums in our DFT code, 6 runs (100 atoms): 694 to 831 s each on 16 vCPUs (AMD EPYC)."]}